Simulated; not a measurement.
{"formula": "YScP2", "space_group": "R-3m", "property": "band gap", "method": {"name": "HSE06, without phonons or spin–orbit coupling", "program": "dft", "known_error": "In our tests HSE06 closed several narrow gaps, of up to 0.3 eV, and an optical one of 0.75 eV. A zero can also be false where the real crystal has a lower symmetry."}, "structure": {"cell": {"a": 3.895, "c": 19.03}, "sites": [["Y", "3a", 0, 0, 0], ["Sc", "3b", 0, 0, 0.5], ["P", "6c", 0, 0, 0.2449]], "relaxed_in": "r²SCAN", "starting_structure": "a calculated one from the Alexandria database"}, "values": {"band_gap_eV": 0.0}, "ground_state": {"method": "r²SCAN", "program": "dft", "energy_above_hull_meV_per_atom": 20, "band_gap_eV": 0.0, "magnetic_order": "none"}, "run_times": {"this_property": ["HSE06 single point with band energies (4 atoms, 196 k-points, bands at 1 k-point): 10 s on 16 vCPUs (AMD EPYC)."]}}